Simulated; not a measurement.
{"formula": "AuZn13", "space_group": "C2/m", "property": "Bader charges", "method": {"name": "r²SCAN, with Bader's analysis of the density", "program": "our DFT code", "known_error": "In our tests on over 100 crystals, our DFT code's and VASP's mean charges of an element differed by 0.01 e in the median, and by about 0.3 e at most, in perchlorates, where our DFT code's match a calculation with all the electrons."}, "notes": ["Sites are numbered by element in the order of the structure's list, and are given only where an element's atoms differ by 0.05 e or more.", "A Bader charge is not an oxidation state: in a salt it's usually smaller, and in an alloy it also counts how the atoms share the space.", "Our own script averages the atoms' charges, and gives any maximum of the density on a bond between two like atoms of a non-metal or metalloid to those atoms.", "Electrons between the atoms, as in an electride, count as an atom's unless the density has a maximum there.", "The values leave out spin–orbit coupling."], "structure": {"cell": {"a": 10.962, "b": 7.303, "c": 5.274, "beta": 101.9}, "sites": [["Au", "2a", 0, 0, 0], ["Zn", "2c", 0, 0, 0.5], ["Zn", "4i", 0.221, 0, 0.8296], ["Zn", "4i", 0.3968, 0, 0.5794], ["Zn", "8j", 0.0936, 0.3198, 0.8425], ["Zn", "8j", 0.1829, 0.1803, 0.3102]], "relaxed_in": "r²SCAN", "starting_structure": "a calculated one, made by putting other elements into a structure from the Materials Project or the Crystallography Open Database and relaxing it with the learned potential PET-OMat"}, "values": {"mean_charges_e": {"Au": -1.03, "Zn": 0.08}, "charges_of_unlike_sites_e": {"Zn1": 0.2, "Zn2": 0.09, "Zn3": -0.05, "Zn4": 0.12, "Zn5": 0.07}, "mean_basin_volumes_Å3": {"Au": 20.4, "Zn": 14.3}}, "ground_state": {"method": "r²SCAN", "program": "our DFT code", "energy_above_hull_meV_per_atom": 47, "magnetic_order": "none"}, "run_times": {"this_property": ["Our DFT code, r²SCAN single point with Bader charges (14 atoms, 480 k-points): 23 s on 16 vCPUs (AMD EPYC)."]}}